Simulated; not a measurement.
{"formula": "In3PuCl6", "space_group": "P2_1/c", "property": "magnetic ground state among collinear orders", "method": {"name": "r²SCAN+U (U = 1 eV on Pu)", "program": "dft", "known_error": "Our tests don't give its error for the magnetic order of a compound of Np or Pu, and it can choose the wrong order, or give one to a crystal that really has none."}, "notes": ["The moments are spins alone, and a site's is that within a sphere whose radius is about 0.4 of its atom's shortest bond.", "The values with spin–orbit coupling rest on a further run, with no atom moved and the spins started along c. All the others leave it out. A small change in an actinide's spin doesn't show that the coupling matters little.", "The moments on plutonium are the spins alone, without the orbital moment, which opposes the spin and is usually as large or larger. The real moments on plutonium, and their order, may be quite different, or they may vanish. With five 5f electrons plutonium's real moment is about 1 μB at most, and with six it is zero, so a larger spin here doesn't mean a larger real moment.", "With spin–orbit coupling a gap in r²SCAN+U is usually too narrow, so it needn't be nearer the real one than the gap without."], "caution": "Some of these results are doubtful; see the notes after them.", "values": {"magnetic_order": "ferromagnetic", "kind_of_order_is_decided_in_this_method": false, "net_moment_μB_per_formula_unit": 5.0, "magnetisation_T": 0.18, "site_moments_μB": {"Pu": 4.72}, "with_spin_orbit": {"sizes_of_spin_moments_μB": {"Pu": 4.55}, "net_spin_moment_μB_per_formula_unit": 4.85}, "without_it_on_the_same_k_points": {"sizes_of_spin_moments_μB": {"Pu": 4.72}, "net_spin_moment_μB_per_formula_unit": 5.0}, "list_of_orders": [{"order": "spins opposed in all of the Pu–Pu pairs at 7.28 Å and none at 7.41 Å", "energy_meV_per_magnetic_atom": -0.2}, {"order": "spins opposed in all of the Pu–Pu pairs at 7.28 Å and all at 7.41 Å", "energy_meV_per_magnetic_atom": -0.2}, {"order": "spins opposed in none of the Pu–Pu pairs at 7.28 Å and all at 7.41 Å", "energy_meV_per_magnetic_atom": -0.1}, {"order": "spins opposed in all of the Pu–Pu pairs at 7.28 Å and half at 7.41 Å", "energy_meV_per_magnetic_atom": -0.1}, {"order": "parallel spins", "energy_meV_per_magnetic_atom": 0}]}, "structure": {"cell": {"a": 7.277, "b": 8.47, "c": 12.169, "beta": 120.42}, "sites": [["In", "2a", 0, 0, 0], ["In", "4e", 0.1984, 0.0751, 0.7339], ["Pu", "2d", 0.5, 0, 0.5], ["Cl", "4e", 0.143, 0.1539, 0.4651], ["Cl", "4e", 0.253, 0.7338, 0.4146], ["Cl", "4e", 0.4178, 0.0744, 0.2611]], "relaxed_in": "r²SCAN+U (U = 1 eV on Pu)", "starting_structure": "a calculated one from the Alexandria database"}, "ground_state": {"method": "r²SCAN+U", "program": "dft", "energy_above_hull_meV_per_atom": 37}, "notes_on_the_results": {"notes": ["By their coarse meshes of k-points, the list's energies can be several meV off.", "The magnetic order is undecided, since the lowest states are too close to rank with confidence. One of them has opposed spins and no net moment, and the values are for another. The spins lie 7.3 Å or more apart and hardly couple, so they would be paramagnetic at all but the lowest temperatures.", "This is the lowest state found from six collinear starts. The list's distances and energies, per Pu, are from rougher runs with fewer k-points, on the structure relaxed from parallel spins. The differences below zero are too small for those runs to tell, and the lowest had no final run. In the rougher runs, an opposed order at −0.1 meV per Pu has a gap in r²SCAN+U that is 0.06 eV wider than parallel spins'. The list leaves out further states, from 0.0 up.", "The electrons with a U may settle in several states, and this is the lowest that a search found in this cell."]}}